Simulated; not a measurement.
{"material": "amorphous SiO₂/largely crystalline HfO₂ with an oxide layer of 75% Zr and 25% Pb", "family": "dipole layers between amorphous silica and largely crystalline hafnia", "design": {"dopant": "Zr", "codopant": "Pb", "share": 25}, "added_cations_1e14_per_cm2": {"Pb": 1.81, "Zr": 5.44}, "method": "Learned potentials made this structure. NEP89 quenched the two films, and PET-MAD relaxed them, and then, with every mass set to 25 u, melted the middle of the stack at 5000 K, held it at 3200 K for 4.5 ps, cooled it to 1400 K in 9 ps and then to 100 K, and relaxed it. r²SCAN at 500 eV (PAW, Γ point, dipole correction) then relaxed it for up to 12 steps, towards 0.12 eV/Å. Atoms tagged 0 stayed where the potentials put them, and those tagged 2 moved as one body. The undoped stacks' and crystalline oxides' values were calculated beforehand in the DFT code, with the same PAW files. A threshold shift is the vacuum step of a blank, which is the same stack with a layer of HfO₂, less this stack's.", "check_against_measurements": "This method missed its check: for six elements, differences between mean shifts were 0.32 V off, where 0.25 was allowed and predicting no change gives 0.44. That supports a large change's direction, and not its size. The other quantities are unchecked. No measured shift was compared for Pb. No measured shift was compared for Zr.", "limits": "There is no silicon channel, gate metal or fixed charge, and the layer was put at the interface by hand. The potentials have no explicit long-range electrostatics. PET-MAD's energies favour large dipoles more than r²SCAN's do, so it probably exaggerates differences between layers. The slab's free faces can set its gap. The melt's height is fixed by an assumed volume for each oxide, which the added thickness mostly repeats.", "note": "This is one small glass. Its step scatters from glass to glass by 0.6 to 1.2 V, depending on the layer, so only the mean of many is a prediction. A state's shares are as the DFT code divides it among the atoms, and another division would give other shares.", "zero_of_the_shifts": "The blank only adds HfO₂ to HfO₂, which should shift nothing, yet its vacuum step lies 0.26 ± 0.05 V from that of the stack with no layer, for an unknown cause. So the zero of these shifts is unsure by about that much, and those from the blank were mostly more negative than the measured ones. This layer's mean shift is negative from the blank and positive from the stack with no layer, so the calculation doesn't show which way it moves a threshold.", "threshold_shift_of_all_cells_V": {"mean": -0.246, "standard_error": 0.059, "cells": 128, "mean_from_the_stack_with_no_layer": 0.019}, "r2SCAN": {"vacuum_step_hafnia_less_silica_eV": -1.096, "slab_gap_eV": 4.23, "highest_filled_state_shares": {"O": 0.94, "Si": 0.01, "Hf": 0.01, "Zr": 0.03, "Pb": 0.01}, "lowest_empty_state_shares": {"O": 0.38, "Si": 0.01, "Hf": 0.18, "Zr": 0.25, "Pb": 0.18}, "threshold_shift_V": -0.075, "largest_force_left_eV_per_angstrom": 0.96, "dopants": {"Pb": {"effective_coordination_number": 3.52, "oxygen_bond_angstrom": 2.419, "share_of_its_oxygens_on_Si": 0.14, "share_of_its_oxygens_on_Hf": 0.86}, "Zr": {"effective_coordination_number": 5.0, "oxygen_bond_angstrom": 2.071, "share_of_its_oxygens_on_Si": 0.24, "share_of_its_oxygens_on_Hf": 0.64}}, "Si_O_Si_bridges": 44, "oxygens_on_one_Si": 8, "O_O_bonds": 0}, "structure_from_the_learned_potentials": {"cell_angstrom": [10.5, 10.5, 29.0], "elements": "O O O O O Si Si O O O O O O O Si O O Si O O O Si Si Si Si O O Si O O O Si O Si O O O O O O O Si O O O Si O Si O O Si Si O O Si O Si O O Si Si O O O Si O Si O O Si O Si Hf Hf Hf Hf Hf O O O O Hf O O Hf O Hf Hf Hf O O O O Hf O Hf O O O O O O O O O O O O O O O Hf Hf O Hf O Hf O O O Hf O Hf O O O O Hf O Hf O Hf Hf Hf O O O O O O O O O Hf O Zr O O Zr O Zr O Pb O O O O O Zr O Zr O Zr O Pb O", "tags": "1110111100111110000111101000101100000110110110000100000100101100011000012121212121222121221112221112222122112112122122121111221111112122122122111111111111111111111111", "positions_angstrom": [[4.507, 6.58, 14.54], [2.431, 7.478, 10.203], [2.267, 4.811, 9.946], [6.349, 4.383, 5.663], [7.127, 8.875, 9.293], [4.25, 6.983, 12.986], [2.436, 6.066, 10.981], [5.706, 7.296, 12.143], [3.03, 7.819, 6.016], [0.044, 4.913, 8.394], [10.27, 0.293, 9.817], [7.645, 2.976, 12.005], [7.93, 9.291, 11.876], [6.18, 4.895, 11.083], [2.902, 1.088, 10.673], [4.617, 9.996, 6.184], [5.6, 1.878, 5.67], [1.66, 4.864, 8.45], [2.139, 3.711, 7.418], [1.25, 6.171, 12.043], [7.843, 6.934, 11.019], [6.175, 3.379, 11.537], [2.476, 8.805, 9.314], [7.954, 4.515, 5.928], [6.281, 6.429, 10.824], [3.749, 8.804, 8.364], [10.024, 2.492, 7.349], [2.183, 3.877, 5.797], [5.829, 2.541, 10.204], [4.959, 3.397, 7.743], [8.849, 10.412, 15.956], [9.16, 2.992, 11.443], [3.728, 3.622, 5.367], [8.817, 10.15, 6.064], [9.662, 0.844, 5.332], [1.021, 2.878, 5.202], [1.15, 9.013, 8.362], [5.233, 3.163, 12.815], [6.026, 6.633, 9.24], [2.187, 6.271, 7.855], [10.065, 4.046, 12.204], [3.799, 2.448, 13.126], [5.723, 0.973, 8.142], [9.594, 8.369, 9.801], [2.7, 10.032, 10.325], [6.803, 7.678, 8.214], [1.872, 5.429, 5.388], [10.202, 9.527, 8.846], [5.679, 7.827, 7.045], [3.802, 1.259, 11.998], [5.149, 3.364, 6.115], [10.038, 2.383, 5.721], [9.385, 9.998, 7.565], [8.171, 4.303, 7.543], [5.798, 0.552, 6.56], [3.507, 1.843, 9.375], [9.48, 3.697, 8.291], [8.848, 3.365, 5.181], [9.549, 1.475, 11.969], [4.233, 8.568, 6.85], [8.159, 8.503, 10.513], [9.159, 3.175, 9.806], [7.244, 10.468, 6.18], [8.555, 5.945, 5.411], [9.135, 7.288, 6.13], [1.453, 1.665, 11.086], [4.998, 2.223, 8.871], [8.223, 7.359, 7.489], [0.26, 7.228, 6.308], [1.817, 6.752, 6.343], [8.934, 8.699, 5.329], [0.253, 0.592, 11.335], [0.953, 1.38, 23.382], [1.02, 4.568, 13.453], [3.547, 3.13, 22.298], [9.712, 8.3, 19.495], [8.795, 6.63, 22.274], [2.603, 3.512, 12.999], [2.431, 4.878, 22.002], [6.287, 6.162, 19.742], [7.676, 4.88, 21.99], [0.746, 7.1, 16.348], [4.918, 3.134, 23.771], [7.36, 10.124, 23.808], [6.212, 1.378, 23.394], [2.613, 7.777, 17.154], [3.548, 6.631, 22.295], [10.108, 3.928, 16.734], [8.793, 10.129, 22.273], [2.104, 3.127, 23.819], [6.268, 3.589, 19.679], [1.079, 7.841, 19.462], [4.918, 1.368, 18.473], [6.212, 4.879, 23.391], [10.162, 3.129, 23.749], [0.957, 4.877, 23.384], [6.364, 10.078, 20.332], [7.354, 5.498, 13.927], [6.518, 6.869, 16.517], [4.957, 1.386, 21.812], [4.958, 8.38, 21.811], [7.361, 6.63, 23.805], [2.103, 6.63, 23.811], [3.354, 10.061, 20.029], [7.677, 8.379, 21.987], [10.204, 1.383, 21.793], [0.513, 3.565, 15.07], [9.169, 10.112, 20.179], [10.205, 8.384, 21.794], [0.641, 5.438, 17.416], [1.337, 6.25, 14.627], [6.214, 8.377, 23.389], [8.168, 8.318, 16.453], [7.36, 3.131, 23.807], [0.956, 8.381, 23.382], [3.634, 6.637, 20.188], [3.546, 10.133, 22.294], [4.916, 10.133, 23.766], [4.177, 5.371, 17.764], [2.102, 10.13, 23.815], [2.923, 8.235, 19.21], [8.331, 4.798, 17.671], [6.202, 1.456, 19.915], [7.789, 1.304, 18.689], [10.163, 6.631, 23.749], [4.917, 6.631, 23.771], [8.956, 3.216, 20.193], [6.197, 8.246, 19.708], [1.06, 0.827, 19.203], [7.9, 4.88, 19.576], [3.506, 3.18, 20.13], [4.635, 4.891, 19.634], [8.794, 3.13, 22.274], [2.936, 1.451, 19.202], [2.429, 1.382, 21.999], [10.205, 4.878, 21.796], [9.941, 2.171, 17.635], [2.432, 8.383, 22.001], [4.955, 4.884, 21.812], [8.876, 6.595, 20.162], [10.161, 10.135, 23.748], [7.676, 1.379, 21.996], [8.366, 3.233, 15.683], [9.756, 1.439, 19.591], [4.862, 8.255, 18.262], [1.118, 8.098, 13.2], [6.192, 0.974, 16.044], [3.777, 5.847, 11.871], [7.89, 7.285, 13.286], [7.335, 8.726, 14.589], [4.586, 2.142, 16.383], [9.738, 7.405, 13.058], [0.718, 0.108, 16.342], [0.609, 9.84, 12.252], [3.826, 1.795, 14.589], [5.611, 3.827, 16.158], [3.171, 8.157, 12.958], [9.14, 6.756, 15.776], [7.963, 1.522, 16.696], [7.751, 8.414, 18.473], [4.469, 6.891, 16.596], [10.087, 8.573, 17.443], [7.177, 4.985, 15.795], [0.909, 8.798, 15.045], [7.508, 0.265, 13.534], [2.77, 1.944, 17.311]]}, "structure_after_r2SCAN": {"cell_angstrom": [10.5, 10.5, 29.0], "elements": "O O O O O Si Si O O O O O O O Si O O Si O O O Si Si Si Si O O Si O O O Si O Si O O O O O O O Si O O O Si O Si O O Si Si O O Si O Si O O Si Si O O O Si O Si O O Si O Si Hf Hf Hf Hf Hf O O O O Hf O O Hf O Hf Hf Hf O O O O Hf O Hf O O O O O O O O O O O O O O O Hf Hf O Hf O Hf O O O Hf O Hf O O O O Hf O Hf O Hf Hf Hf O O O O O O O O O Hf O Zr O O Zr O Zr O Pb O O O O O Zr O Zr O Zr O Pb O", "tags": "1110111100111110000111101000101100000110110110000100000100101100011000012121212121222121221112221112222122112112122122121111221111112122122122111111111111111111111111", "positions_angstrom": [[4.532, 6.124, 14.46], [2.452, 7.521, 10.229], [2.254, 4.821, 9.944], [6.349, 4.383, 5.663], [7.149, 8.885, 9.268], [4.3, 6.849, 12.989], [2.447, 6.083, 10.958], [5.678, 7.313, 12.128], [3.03, 7.819, 6.016], [0.044, 4.913, 8.394], [10.163, 0.28, 9.837], [7.554, 2.988, 11.995], [7.926, 9.374, 11.803], [6.184, 4.917, 11.048], [2.807, 1.158, 10.515], [4.617, 9.996, 6.184], [5.6, 1.878, 5.67], [1.66, 4.864, 8.45], [2.139, 3.711, 7.418], [1.306, 6.228, 12.054], [7.852, 6.96, 11.016], [6.089, 3.423, 11.537], [2.474, 8.825, 9.307], [7.954, 4.515, 5.928], [6.308, 6.459, 10.839], [3.749, 8.804, 8.364], [10.024, 2.492, 7.349], [2.183, 3.877, 5.797], [5.699, 2.559, 10.231], [4.959, 3.397, 7.743], [8.37, 10.855, 15.516], [9.077, 3.086, 11.453], [3.728, 3.622, 5.367], [8.817, 10.15, 6.064], [9.662, 0.844, 5.332], [1.021, 2.878, 5.202], [1.15, 9.013, 8.362], [5.094, 3.262, 12.806], [6.021, 6.657, 9.252], [2.187, 6.271, 7.855], [9.904, 4.209, 12.218], [3.612, 2.568, 12.996], [5.723, 0.973, 8.142], [9.616, 8.342, 9.775], [2.666, 10.071, 10.298], [6.803, 7.678, 8.214], [1.872, 5.429, 5.388], [10.202, 9.527, 8.846], [5.679, 7.827, 7.045], [3.681, 1.433, 11.83], [5.149, 3.364, 6.115], [10.038, 2.383, 5.721], [9.385, 9.998, 7.565], [8.171, 4.303, 7.543], [5.798, 0.552, 6.56], [3.439, 1.828, 9.194], [9.48, 3.697, 8.291], [8.848, 3.365, 5.181], [9.563, 1.609, 11.982], [4.233, 8.568, 6.85], [8.183, 8.51, 10.496], [9.122, 3.21, 9.809], [7.244, 10.468, 6.18], [8.555, 5.945, 5.411], [9.135, 7.288, 6.13], [1.364, 1.789, 10.846], [4.97, 2.215, 8.847], [8.223, 7.359, 7.489], [0.26, 7.228, 6.308], [1.817, 6.752, 6.343], [8.934, 8.699, 5.329], [0.214, 0.71, 11.297], [0.434, 1.604, 23.079], [0.861, 4.746, 13.444], [3.029, 3.354, 21.994], [9.193, 8.57, 19.202], [8.277, 6.854, 21.971], [2.431, 3.656, 12.937], [1.912, 5.102, 21.699], [5.783, 6.4, 19.527], [7.157, 5.105, 21.686], [0.282, 7.522, 16.272], [4.4, 3.358, 23.468], [6.842, 10.348, 23.504], [5.694, 1.602, 23.09], [2.245, 7.858, 16.973], [3.03, 6.856, 21.991], [9.569, 4.229, 16.443], [8.275, 10.354, 21.97], [1.586, 3.351, 23.515], [5.782, 3.812, 19.459], [0.569, 8.093, 19.034], [4.417, 1.548, 18.324], [5.694, 5.104, 23.088], [9.644, 3.353, 23.446], [0.438, 5.101, 23.081], [5.894, 10.317, 20.144], [7.169, 5.671, 13.84], [6.142, 7.17, 16.274], [4.439, 1.61, 21.509], [4.439, 8.604, 21.507], [6.843, 6.854, 23.502], [1.584, 6.854, 23.508], [2.821, 10.27, 19.799], [7.158, 8.603, 21.683], [9.686, 1.607, 21.489], [0.371, 3.676, 15.068], [8.663, 10.375, 19.89], [9.687, 8.608, 21.491], [-0.103, 5.814, 17.243], [0.969, 6.453, 14.645], [5.696, 8.601, 23.086], [7.656, 8.804, 16.199], [6.842, 3.355, 23.504], [0.438, 8.605, 23.079], [3.081, 6.775, 19.86], [3.027, 10.357, 21.99], [4.398, 10.357, 23.462], [4.114, 5.482, 17.338], [1.583, 10.354, 23.512], [2.438, 8.429, 18.959], [7.654, 5.055, 17.323], [5.801, 1.678, 19.656], [7.272, 1.539, 18.317], [9.645, 6.855, 23.445], [4.398, 6.855, 23.467], [8.42, 3.452, 19.88], [5.74, 8.486, 19.479], [0.532, 1.173, 18.982], [7.384, 5.139, 19.271], [2.973, 3.409, 19.782], [4.166, 5.068, 19.332], [8.275, 3.354, 21.971], [2.41, 1.571, 18.983], [1.911, 1.606, 21.696], [9.686, 5.102, 21.493], [9.407, 2.44, 17.276], [1.913, 8.607, 21.698], [4.437, 5.108, 21.508], [8.371, 6.834, 19.857], [9.642, 10.36, 23.444], [7.158, 1.603, 21.693], [8.002, 3.604, 15.277], [9.217, 1.699, 19.239], [4.393, 8.508, 18.057], [1.111, 8.238, 13.19], [5.803, 0.506, 15.969], [3.801, 5.828, 11.796], [7.956, 7.446, 13.33], [6.911, 8.905, 14.289], [4.251, 1.665, 16.206], [9.789, 7.616, 12.784], [0.515, 0.998, 15.344], [0.733, 10.06, 12.271], [3.471, 1.752, 14.372], [5.616, 3.142, 16.162], [3.24, 8.03, 13.237], [8.752, 7.401, 15.303], [7.372, 1.907, 16.317], [7.246, 8.703, 18.246], [4.119, 7.146, 16.361], [9.496, 8.917, 17.202], [6.442, 5.102, 15.539], [0.78, 9.11, 14.954], [7.059, 0.337, 13.279], [2.283, 1.409, 16.955]]}, "run_times": ["melt and quench of 2 cells with the learned potential PET-MAD, 64 runs (166 atoms): 2,293 to 5,320 s each on 4 vCPUs (AMD EPYC, Intel Xeon).", "r²SCAN relaxation, 128 runs (166 atoms): 128 to 1,080 s each on 16 vCPUs (AMD EPYC, Intel Xeon).", "HSE06 single point, 4 runs (166 atoms): 468 to 737 s each on 16 vCPUs (AMD EPYC, Intel Xeon)."]}